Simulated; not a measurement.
{"formula": "Sr3PbF8", "space_group": "I4/mmm", "property": "electric field gradients and quadrupole couplings", "method": {"name": "r²SCAN", "program": "dft", "known_error": "In our tests on 74 crystals, 83 quadrupole couplings of various elements lay typically 10% from the measured ones, and within 25% four times in five, though small ones can be far off."}, "notes": ["The gradients are for atoms at rest. Vzz is the tensor's principal value of largest size. A coupling is the size of eQVzz/h, for the isotope's tabulated quadrupole moment Q (Stone, IAEA, INDC(NDS)-0833, 2021). A site's number counts its element's sites in the structure's order.", "Spin–orbit coupling is left out, which can move the gradients at and beside Pb. In our tests it moved some heavy elements' by next to nothing, and Bi's in Bi₂Se₃ by over half.", "We haven't compared a gradient at Pb with measurement, so the known error doesn't cover it.", "The remaining notes are on the crystal's structure and ground state.", "Without spin–orbit coupling, the gap in r²SCAN of a halide of Tl or Pb is typically about 10% too narrow.", "With spin–orbit coupling a gap in r²SCAN is usually too narrow, so it needn't be nearer the real one than the gap without."], "structure": {"cell": {"a": 5.824, "c": 11.646}, "sites": [["Sr", "2a", 0, 0, 0], ["Sr", "4d", 0, 0.5, 0.25], ["Pb", "2b", 0, 0, 0.5], ["F", "16m", 0.247, 0.247, 0.1264]], "relaxed_in": "r²SCAN", "starting_structure": "a calculated one, made by putting other elements into a structure from the Materials Project or the Crystallography Open Database and relaxing it with the learned potential PET-OMat"}, "values": {"sites": {"Sr1": {"Vzz_1e21_V_per_m2": -0.41, "asymmetry": 0.0, "Vzz_axis": "along c", "isotope": "87Sr", "quadrupole_coupling_size_MHz": 2.99, "highest_NQR_line_MHz": 0.499}, "Sr2": {"Vzz_1e21_V_per_m2": 0.21, "asymmetry": 0.0, "Vzz_axis": "along c", "isotope": "87Sr", "quadrupole_coupling_size_MHz": 1.53, "highest_NQR_line_MHz": 0.254}, "Pb": {"Vzz_1e21_V_per_m2": 0.058, "asymmetry": 0.0}, "F": {"Vzz_1e21_V_per_m2": 1.22, "asymmetry": 0.04}}}, "ground_state": {"method": "r²SCAN", "program": "dft", "energy_above_hull_meV_per_atom": 0, "magnetic_order": "none"}, "run_times": {"this_property": ["r²SCAN single point with electric field gradients (12 atoms, 200 k-points): 12 s on 4 vCPUs (Intel Xeon)."]}}